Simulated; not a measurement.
{"material": "amorphous Sc₀.₈Hf₀.₂O₁.₆ on 4H-SiC", "family": "amorphous insulators on GaN and silicon carbide", "design": {"channel": "4H-SiC", "host": "Sc", "guest": "Hf", "share": 0.2, "nitrogen": 0}, "what": "one periodic stack of amorphous Sc₀.₈Hf₀.₂O₁.₆ and 4H-SiC(0001), with two interfaces", "formula": "Hf8Sc32C120H24O76Si120", "method": "Quenched from the melt with the learned potential PET-MAD, and partly relaxed in r²SCAN with the channel's inner planes held. The barriers use this stack's line-up, HSE06 edges for the channel, and dielectric-dependent PBE0 edges for the vibrating glass. The channel is two mirrored halves, whose backs are capped with hydrogen and face each other across a gap.", "check_against_measurements": {"summary": "Barriers for holes were compared with 18 photoemission values from three groups, mostly of simple oxides on GaN. A change of insulator within one group's values was 0.63 eV off, against 1.03 eV for predicting no change, but among the metal oxides alone it was hardly better than predicting no change. Barriers for electrons failed the same check (1.6 eV off, no better than no change), and oxynitrides, the interface's own dipole and the other properties are unchecked.", "properties": {"barrier for holes": {"bar": "missed, with an error in a change of 0.63 eV, where 0.5 was allowed and predicting no change gives 1.03", "least_change_taken_as_resolved": "0.65 eV"}}, "failed": {"barrier for electrons": "an error in a change of 1.63 eV, against a bar of 0.50 and 1.60 for predicting no change"}}, "known_limit": "Against 12 measured cases on GaN and SiC, ten of this method's conduction edges were within about 0.8 eV, as often high as low. MgO's was about 3 eV too low, and that of an oxide of Al and Ti 1.5 eV too high. So a change in the barrier for electrons between insulators was no better than predicting none.", "caveats": ["By our own rule, a cell is partly crystallised if its cations' strongest Bragg peak is over half a perfect crystal's. Glassy ones have 0.15 to 0.4 of it, and some lie between.", "The hybrid's gaps of these glasses can miss those of real films by about 2 eV either way. Silica's is 9.9 eV against a measured 8.9 (Afanas'ev and Stesmans, 2000), and MgO's barriers on GaN are 2.3 eV for holes and 0.1 for electrons, against a measured 1.2 and 2.8 (Supardan and colleagues, 2019)."], "quench_ps": 13.8, "partly_crystallised": false, "strongest_bragg_peak_of_the_cations": 0.269, "barriers_ev": {"electrons": 0.236, "holes": 2.6}, "r2scan_gap_at_one_k_point_ev": 2.395, "largest_force_left_ev_angstrom": 0.071, "structure_from_learned_potential": {"lattice_angstrom": [[9.228, 5.328, 0.0], [-9.228, 5.328, 0.0], [0.0, 0.0, 46.408]], "sites_fractional": [["Si", 0.001, 0.5031, 0.5916], ["Si", 0.169, 0.8382, 0.5925], ["Si", 0.9985, 0.0013, 0.5908], ["Si", 0.1666, 0.3365, 0.5908], ["Si", 0.3342, 0.6675, 0.5897], ["Si", 0.3379, 0.1732, 0.5902], ["Si", 0.503, 0.5022, 0.591], ["Si", 0.6674, 0.8348, 0.5894], ["Si", 0.5011, 0.9994, 0.5912], ["Si", 0.6648, 0.3305, 0.5905], ["Si", 0.8336, 0.6686, 0.5901], ["Si", 0.8328, 0.1672, 0.5912], ["C", 0.1668, 0.6697, 0.5778], ["C", 0.3353, 0.0026, 0.5778], ["C", 0.1668, 0.1686, 0.5778], ["C", 0.3344, 0.5006, 0.5771], ["C", 0.5001, 0.834, 0.5767], ["C", 0.5027, 0.3365, 0.5763], ["C", 0.6683, 0.6686, 0.5766], ["C", 0.8338, 0.0022, 0.5767], ["C", 0.6666, 0.1655, 0.5771], ["C", 0.8334, 0.5004, 0.5779], ["C", 0.0016, 0.8356, 0.5776], ["C", 0.9993, 0.3357, 0.5775], ["Si", 0.1663, 0.6673, 0.5367], ["Si", 0.3337, 0.0003, 0.5368], ["Si", 0.1665, 0.167, 0.5366], ["Si", 0.3334, 0.4998, 0.5364], ["Si", 0.4999, 0.8337, 0.5361], ["Si", 0.5005, 0.3338, 0.5361], ["Si", 0.6669, 0.6668, 0.5362], ["Si", 0.8335, 0.0005, 0.5362], ["Si", 0.6664, 0.1662, 0.5365], ["Si", 0.8334, 0.4999, 0.5366], ["Si", 0.0005, 0.8339, 0.5366], ["Si", 0.9997, 0.3339, 0.5366], ["C", 0.1667, 0.5, 0.5228], ["C", 0.3333, 0.8333, 0.5228], ["C", 0.1667, 1.0, 0.5228], ["C", 0.3333, 0.3333, 0.5228], ["C", 0.5, 0.6667, 0.5228], ["C", 0.5, 0.1667, 0.5228], ["C", 0.6667, 0.5, 0.5228], ["C", 0.8333, 0.8333, 0.5228], ["C", 0.6667, 1.0, 0.5228], ["C", 0.8333, 0.3333, 0.5228], ["C", 0.0, 0.6667, 0.5228], ["C", 0.0, 0.1667, 0.5228], ["Si", 0.1667, 0.5, 0.482], ["Si", 0.3333, 0.8333, 0.482], ["Si", 0.1667, 1.0, 0.482], ["Si", 0.3333, 0.3333, 0.482], ["Si", 0.5, 0.6667, 0.482], ["Si", 0.5, 0.1667, 0.482], ["Si", 0.6667, 0.5, 0.482], ["Si", 0.8333, 0.8333, 0.482], ["Si", 0.6667, 1.0, 0.482], ["Si", 0.8333, 0.3333, 0.482], ["Si", 0.0, 0.6667, 0.482], ["Si", 0.0, 0.1667, 0.482], ["C", 0.1667, 0.6667, 0.4684], ["C", 0.3333, 0.0, 0.4684], ["C", 0.1667, 0.1667, 0.4684], ["C", 0.3333, 0.5, 0.4684], ["C", 0.5, 0.8333, 0.4684], ["C", 0.5, 0.3333, 0.4684], ["C", 0.6667, 0.6667, 0.4684], ["C", 0.8333, 0.0, 0.4684], ["C", 0.6667, 0.1667, 0.4684], ["C", 0.8333, 0.5, 0.4684], ["C", 0.0, 0.8333, 0.4684], ["C", 0.0, 0.3333, 0.4684], ["Si", 0.1667, 0.6667, 0.4277], ["Si", 0.3333, 0.0, 0.4277], ["Si", 0.1667, 0.1667, 0.4277], ["Si", 0.3333, 0.5, 0.4277], ["Si", 0.5, 0.8333, 0.4277], ["Si", 0.5, 0.3333, 0.4277], ["Si", 0.6667, 0.6667, 0.4277], ["Si", 0.8333, 0.0, 0.4277], ["Si", 0.6667, 0.1667, 0.4277], ["Si", 0.8333, 0.5, 0.4277], ["Si", 0.0, 0.8333, 0.4277], ["Si", 0.0, 0.3333, 0.4277], ["C", 1.0, 0.5, 0.4143], ["C", 0.1667, 0.8333, 0.4143], ["C", 0.0, 0.0, 0.4143], ["C", 0.1667, 0.3333, 0.4143], ["C", 0.3333, 0.6667, 0.4143], ["C", 0.3333, 0.1667, 0.4143], ["C", 0.5, 0.5, 0.4143], ["C", 0.6667, 0.8333, 0.4143], ["C", 0.5, 1.0, 0.4143], ["C", 0.6667, 0.3333, 0.4143], ["C", 0.8333, 0.6667, 0.4143], ["C", 0.8333, 0.1667, 0.4143], ["Si", 1.0, 0.5, 0.3735], ["Si", 0.1667, 0.8333, 0.3735], ["Si", 0.0, 0.0, 0.3735], ["Si", 0.1667, 0.3333, 0.3735], ["Si", 0.3333, 0.6667, 0.3735], ["Si", 0.3333, 0.1667, 0.3735], ["Si", 0.5, 0.5, 0.3735], ["Si", 0.6667, 0.8333, 0.3735], ["Si", 0.5, 1.0, 0.3735], ["Si", 0.6667, 0.3333, 0.3735], ["Si", 0.8333, 0.6667, 0.3735], ["Si", 0.8333, 0.1667, 0.3735], ["C", 0.1667, 0.6667, 0.3599], ["C", 0.3333, 0.0, 0.3599], ["C", 0.1667, 0.1667, 0.3599], ["C", 0.3333, 0.5, 0.3599], ["C", 0.5, 0.8333, 0.3599], ["C", 0.5, 0.3333, 0.3599], ["C", 0.6667, 0.6667, 0.3599], ["C", 0.8333, 0.0, 0.3599], ["C", 0.6667, 0.1667, 0.3599], ["C", 0.8333, 0.5, 0.3599], ["C", 0.0, 0.8333, 0.3599], ["C", 0.0, 0.3333, 0.3599], ["H", 0.1667, 0.6667, 0.3368], ["H", 0.3333, 0.0, 0.3368], ["H", 0.1667, 0.1667, 0.3368], ["H", 0.3333, 0.5, 0.3368], ["H", 0.5, 0.8333, 0.3368], ["H", 0.5, 0.3333, 0.3368], ["H", 0.6667, 0.6667, 0.3368], ["H", 0.8333, 0.0, 0.3368], ["H", 0.6667, 0.1667, 0.3368], ["H", 0.8333, 0.5, 0.3368], ["H", 0.0, 0.8333, 0.3368], ["H", 0.0, 0.3333, 0.3368], ["Si", 0.0011, 0.5082, 0.0005], ["Si", 0.1738, 0.8388, 0.9996], ["Si", 0.9996, 0.0045, 0.9985], ["Si", 0.1673, 0.337, 0.9999], ["Si", 0.3337, 0.6698, 0.0008], ["Si", 0.3317, 0.17, 0.9984], ["Si", 0.5045, 0.5071, 0.9978], ["Si", 0.668, 0.8344, 0.9993], ["Si", 0.502, 0.0091, 0.0], ["Si", 0.6679, 0.3386, 0.9991], ["Si", 0.8351, 0.6708, 0.0], ["Si", 0.8318, 0.1717, 0.0005], ["C", 0.1689, 0.6713, 0.0142], ["C", 0.3357, 0.0064, 0.0136], ["C", 0.1654, 0.1697, 0.013], ["C", 0.3354, 0.5026, 0.0128], ["C", 0.5021, 0.8387, 0.0126], ["C", 0.5, 0.3379, 0.0119], ["C", 0.6675, 0.6699, 0.0135], ["C", 0.8329, 0.0033, 0.0128], ["C", 0.6678, 0.1723, 0.0138], ["C", 0.8331, 0.5037, 0.0137], ["C", 0.004, 0.8391, 0.0123], ["C", 0.0006, 0.3375, 0.0131], ["Si", 0.167, 0.6676, 0.0545], ["Si", 0.3337, 0.0013, 0.0541], ["Si", 0.1663, 0.1669, 0.0539], ["Si", 0.334, 0.5001, 0.0539], ["Si", 0.5005, 0.8344, 0.0539], ["Si", 0.5, 0.3344, 0.0533], ["Si", 0.6664, 0.6668, 0.054], ["Si", 0.8333, 0.0003, 0.0539], ["Si", 0.6667, 0.1677, 0.0543], ["Si", 0.8329, 0.5004, 0.0542], ["Si", 0.001, 0.8347, 0.0536], ["Si", 0.0001, 0.3339, 0.0541], ["C", 0.1667, 0.5, 0.0677], ["C", 0.3333, 0.8333, 0.0677], ["C", 0.1667, 1.0, 0.0677], ["C", 0.3333, 0.3333, 0.0677], ["C", 0.5, 0.6667, 0.0677], ["C", 0.5, 0.1667, 0.0677], ["C", 0.6667, 0.5, 0.0677], ["C", 0.8333, 0.8333, 0.0677], ["C", 0.6667, 1.0, 0.0677], ["C", 0.8333, 0.3333, 0.0677], ["C", 0.0, 0.6667, 0.0677], ["C", 0.0, 0.1667, 0.0677], ["Si", 0.1667, 0.5, 0.1085], ["Si", 0.3333, 0.8333, 0.1085], ["Si", 0.1667, 1.0, 0.1085], ["Si", 0.3333, 0.3333, 0.1085], ["Si", 0.5, 0.6667, 0.1085], ["Si", 0.5, 0.1667, 0.1085], ["Si", 0.6667, 0.5, 0.1085], ["Si", 0.8333, 0.8333, 0.1085], ["Si", 0.6667, 1.0, 0.1085], ["Si", 0.8333, 0.3333, 0.1085], ["Si", 0.0, 0.6667, 0.1085], ["Si", 0.0, 0.1667, 0.1085], ["C", 0.1667, 0.6667, 0.1221], ["C", 0.3333, 0.0, 0.1221], ["C", 0.1667, 0.1667, 0.1221], ["C", 0.3333, 0.5, 0.1221], ["C", 0.5, 0.8333, 0.1221], ["C", 0.5, 0.3333, 0.1221], ["C", 0.6667, 0.6667, 0.1221], ["C", 0.8333, 0.0, 0.1221], ["C", 0.6667, 0.1667, 0.1221], ["C", 0.8333, 0.5, 0.1221], ["C", 0.0, 0.8333, 0.1221], ["C", 0.0, 0.3333, 0.1221], ["Si", 0.1667, 0.6667, 0.1628], ["Si", 0.3333, 0.0, 0.1628], ["Si", 0.1667, 0.1667, 0.1628], ["Si", 0.3333, 0.5, 0.1628], ["Si", 0.5, 0.8333, 0.1628], ["Si", 0.5, 0.3333, 0.1628], ["Si", 0.6667, 0.6667, 0.1628], ["Si", 0.8333, 0.0, 0.1628], ["Si", 0.6667, 0.1667, 0.1628], ["Si", 0.8333, 0.5, 0.1628], ["Si", 0.0, 0.8333, 0.1628], ["Si", 0.0, 0.3333, 0.1628], ["C", 1.0, 0.5, 0.1762], ["C", 0.1667, 0.8333, 0.1762], ["C", 0.0, 0.0, 0.1762], ["C", 0.1667, 0.3333, 0.1762], ["C", 0.3333, 0.6667, 0.1762], ["C", 0.3333, 0.1667, 0.1762], ["C", 0.5, 0.5, 0.1762], ["C", 0.6667, 0.8333, 0.1762], ["C", 0.5, 1.0, 0.1762], ["C", 0.6667, 0.3333, 0.1762], ["C", 0.8333, 0.6667, 0.1762], ["C", 0.8333, 0.1667, 0.1762], ["Si", 1.0, 0.5, 0.217], ["Si", 0.1667, 0.8333, 0.217], ["Si", 0.0, 0.0, 0.217], ["Si", 0.1667, 0.3333, 0.217], ["Si", 0.3333, 0.6667, 0.217], ["Si", 0.3333, 0.1667, 0.217], ["Si", 0.5, 0.5, 0.217], ["Si", 0.6667, 0.8333, 0.217], ["Si", 0.5, 1.0, 0.217], ["Si", 0.6667, 0.3333, 0.217], ["Si", 0.8333, 0.6667, 0.217], ["Si", 0.8333, 0.1667, 0.217], ["C", 0.1667, 0.6667, 0.2306], ["C", 0.3333, 0.0, 0.2306], ["C", 0.1667, 0.1667, 0.2306], ["C", 0.3333, 0.5, 0.2306], ["C", 0.5, 0.8333, 0.2306], ["C", 0.5, 0.3333, 0.2306], ["C", 0.6667, 0.6667, 0.2306], ["C", 0.8333, 0.0, 0.2306], ["C", 0.6667, 0.1667, 0.2306], ["C", 0.8333, 0.5, 0.2306], ["C", 0.0, 0.8333, 0.2306], ["C", 0.0, 0.3333, 0.2306], ["H", 0.1667, 0.6667, 0.2537], ["H", 0.3333, 0.0, 0.2537], ["H", 0.1667, 0.1667, 0.2537], ["H", 0.3333, 0.5, 0.2537], ["H", 0.5, 0.8333, 0.2537], ["H", 0.5, 0.3333, 0.2537], ["H", 0.6667, 0.6667, 0.2537], ["H", 0.8333, 0.0, 0.2537], ["H", 0.6667, 0.1667, 0.2537], ["H", 0.8333, 0.5, 0.2537], ["H", 0.0, 0.8333, 0.2537], ["H", 0.0, 0.3333, 0.2537], ["Sc", 0.7762, 0.8169, 0.7603], ["O", 0.9801, 0.1566, 0.9124], ["O", 0.1568, 0.4812, 0.9148], ["O", 0.5126, 0.502, 0.6256], ["Sc", 0.9757, 0.1576, 0.7684], ["Sc", 0.0549, 0.9661, 0.7039], ["O", 0.8324, 0.3097, 0.9123], ["O", 0.5064, 0.0221, 0.9645], ["Sc", 0.1856, 0.3, 0.835], ["O", 0.8972, 0.0006, 0.6808], ["O", 0.6528, 0.5313, 0.8981], ["O", 0.1138, 0.3466, 0.6819], ["O", 0.6064, 0.8266, 0.7371], ["O", 0.4754, 0.1706, 0.6748], ["Hf", 0.8631, 0.6197, 0.8759], ["O", 0.7514, 0.1039, 0.8638], ["O", 0.7294, 0.4623, 0.674], ["O", 0.5668, 0.9735, 0.682], ["O", 0.8218, 0.2001, 0.6825], ["Sc", 0.8083, 0.0071, 0.9389], ["O", 0.612, 0.9944, 0.9187], ["O", 0.1473, 0.4278, 0.8577], ["O", 0.3573, 0.6662, 0.79], ["O", 0.9436, 0.8119, 0.8559], ["Sc", 0.6052, 0.8768, 0.8827], ["O", 0.4088, 0.7518, 0.8574], ["O", 0.1718, 0.13, 0.6753], ["Hf", 0.9133, 0.5954, 0.659], ["O", 0.5076, 0.9908, 0.627], ["Hf", 0.2254, 0.624, 0.882], ["Sc", 0.5033, 0.7493, 0.8205], ["O", 0.8501, 0.2082, 0.7936], ["O", 0.2379, 0.9191, 0.6969], ["O", 0.869, 0.9559, 0.7946], ["O", 0.5863, 0.9401, 0.7983], ["O", 0.832, 0.6723, 0.9654], ["Sc", 0.6568, 0.16, 0.6542], ["O", 0.008, 0.1301, 0.8514], ["O", 0.0027, 0.5149, 0.9658], ["O", 0.6303, 0.361, 0.7822], ["O", 0.8318, 0.1659, 0.6267], ["O", 0.6659, 0.3303, 0.9641], ["Sc", 0.9652, 0.974, 0.8834], ["Sc", 0.0042, 0.1737, 0.6534], ["Hf", 0.7685, 0.5259, 0.7582], ["O", 0.1378, 0.0175, 0.9073], ["O", 0.951, 0.7798, 0.6786], ["Hf", 0.2516, 0.3145, 0.7088], ["O", 0.3136, 0.1651, 0.9637], ["O", 0.343, 0.6632, 0.6806], ["O", 0.1735, 0.8519, 0.6277], ["O", 0.1555, 0.3424, 0.6262], ["O", 0.6045, 0.6377, 0.8014], ["O", 0.4364, 0.4305, 0.6868], ["Sc", 0.8191, 0.8288, 0.6522], ["O", 0.2609, 0.6934, 0.7421], ["Sc", 0.5667, 0.4473, 0.8154], ["Sc", 0.4034, 0.0944, 0.7153], ["Sc", 0.5028, 0.8073, 0.6528], ["O", 0.9928, 0.0148, 0.9627], ["Sc", 0.2411, 0.4975, 0.7651], ["O", 0.0909, 0.323, 0.7373], ["O", 0.9113, 0.7288, 0.9126], ["O", 0.0087, 0.515, 0.6278], ["O", 0.6665, 0.8326, 0.6248], ["O", 0.0228, 0.5833, 0.8727], ["O", 0.1978, 0.8415, 0.9648], ["O", 0.2522, 0.7974, 0.9081], ["O", 0.3359, 0.6661, 0.6251], ["Sc", 0.1716, 0.1699, 0.9369], ["Sc", 0.9414, 0.2622, 0.8794], ["O", 0.337, 0.6688, 0.9654], ["Sc", 0.7121, 0.6755, 0.935], ["Hf", 0.7332, 0.9896, 0.705], ["Sc", 0.2702, 0.0301, 0.6537], ["O", 0.8074, 0.1401, 0.7379], ["O", 0.0463, 0.5558, 0.6858], ["Sc", 0.9471, 0.3441, 0.7114], ["O", 0.8268, 0.1768, 0.9643], ["O", 0.8722, 0.7034, 0.7809], ["Sc", 0.3432, 0.52, 0.9373], ["O", 0.7357, 0.5465, 0.8394], ["O", 0.7672, 0.8645, 0.9057], ["Sc", 0.7034, 0.2012, 0.7664], ["O", 0.6464, 0.7748, 0.68], ["O", 0.5127, 0.5271, 0.962], ["O", 0.9848, 0.001, 0.6263], ["O", 0.4411, 0.6955, 0.911], ["Sc", 0.2257, 0.7241, 0.7034], ["O", 0.1625, 0.3154, 0.7925], ["O", 0.6576, 0.3156, 0.6257], ["Sc", 0.1822, 0.5149, 0.6527], ["Sc", 0.4055, 0.8388, 0.9382], ["Sc", 0.9948, 0.3659, 0.9419], ["Sc", 0.53, 0.3725, 0.6541], ["Sc", 0.1096, 0.8379, 0.9275], ["O", 0.3262, 0.3475, 0.9126], ["Sc", 0.5341, 0.6208, 0.7103], ["O", 0.6983, 0.8438, 0.8442], ["O", 0.3721, 0.4851, 0.7371], ["O", 0.8423, 0.4049, 0.7416], ["Sc", 0.7836, 0.0483, 0.8244], ["O", 0.8379, 0.6744, 0.6259], ["O", 0.2564, 0.1477, 0.728], ["Hf", 0.4736, 0.354, 0.8878], ["O", 0.4028, 0.3469, 0.8455], ["O", 0.9268, 0.9705, 0.7363], ["O", 0.166, 0.3411, 0.9635], ["O", 0.6974, 0.6249, 0.7334], ["Hf", 0.6388, 0.1938, 0.9323], ["O", 0.3506, 0.1885, 0.6253], ["O", 0.5162, 0.2101, 0.9024], ["Sc", 0.8146, 0.7654, 0.8212], ["O", 0.6772, 0.8316, 0.9635], ["O", 0.5045, 0.0513, 0.7472], ["Sc", 0.4556, 0.8453, 0.7627]]}, "structure_after_r2scan": {"lattice_angstrom": [[9.228, 5.328, 0.0], [-9.228, 5.328, 0.0], [0.0, 0.0, 46.408]], "sites_fractional": [["Si", 0.9997, 0.5002, 0.5914], ["Si", 0.1672, 0.835, 0.5921], ["Si", 0.9963, 0.9972, 0.5907], ["Si", 0.165, 0.3328, 0.5906], ["Si", 0.3317, 0.6637, 0.5897], ["Si", 0.336, 0.1698, 0.5903], ["Si", 0.5014, 0.4992, 0.5911], ["Si", 0.6657, 0.8318, 0.5894], ["Si", 0.4989, 0.9958, 0.5911], ["Si", 0.6634, 0.3273, 0.5905], ["Si", 0.8321, 0.665, 0.5901], ["Si", 0.8316, 0.1644, 0.5911], ["C", 0.1655, 0.667, 0.5777], ["C", 0.3339, 0.0001, 0.5778], ["C", 0.1652, 0.1653, 0.5779], ["C", 0.3329, 0.4977, 0.5772], ["C", 0.4983, 0.8307, 0.5768], ["C", 0.5011, 0.3336, 0.5765], ["C", 0.6669, 0.6659, 0.5768], ["C", 0.8323, 0.9994, 0.5768], ["C", 0.6652, 0.1627, 0.5772], ["C", 0.8319, 0.4973, 0.578], ["C", 0.9998, 0.8323, 0.5776], ["C", 0.9982, 0.3331, 0.5776], ["Si", 0.1661, 0.6668, 0.5366], ["Si", 0.3335, 0.9999, 0.5367], ["Si", 0.1663, 0.1664, 0.5366], ["Si", 0.3333, 0.4992, 0.5364], ["Si", 0.4996, 0.833, 0.5362], ["Si", 0.5003, 0.3334, 0.5362], ["Si", 0.6667, 0.6663, 0.5362], ["Si", 0.8331, 0.0, 0.5362], ["Si", 0.6662, 0.1656, 0.5364], ["Si", 0.8331, 0.4993, 0.5366], ["Si", 0.0001, 0.8333, 0.5366], ["Si", 0.9994, 0.3334, 0.5366], ["C", 0.1667, 0.5, 0.5228], ["C", 0.3333, 0.8333, 0.5228], ["C", 0.1667, 1.0, 0.5228], ["C", 0.3333, 0.3333, 0.5228], ["C", 0.5, 0.6667, 0.5228], ["C", 0.5, 0.1667, 0.5228], ["C", 0.6667, 0.5, 0.5228], ["C", 0.8333, 0.8333, 0.5228], ["C", 0.6667, 1.0, 0.5228], ["C", 0.8333, 0.3333, 0.5228], ["C", 0.0, 0.6667, 0.5228], ["C", 0.0, 0.1667, 0.5228], ["Si", 0.1667, 0.5, 0.482], ["Si", 0.3333, 0.8333, 0.482], ["Si", 0.1667, 1.0, 0.482], ["Si", 0.3333, 0.3333, 0.482], ["Si", 0.5, 0.6667, 0.482], ["Si", 0.5, 0.1667, 0.482], ["Si", 0.6667, 0.5, 0.482], ["Si", 0.8333, 0.8333, 0.482], ["Si", 0.6667, 1.0, 0.482], ["Si", 0.8333, 0.3333, 0.482], ["Si", 0.0, 0.6667, 0.482], ["Si", 0.0, 0.1667, 0.482], ["C", 0.1667, 0.6667, 0.4684], ["C", 0.3333, 0.0, 0.4684], ["C", 0.1667, 0.1667, 0.4684], ["C", 0.3333, 0.5, 0.4684], ["C", 0.5, 0.8333, 0.4684], ["C", 0.5, 0.3333, 0.4684], ["C", 0.6667, 0.6667, 0.4684], ["C", 0.8333, 0.0, 0.4684], ["C", 0.6667, 0.1667, 0.4684], ["C", 0.8333, 0.5, 0.4684], ["C", 0.0, 0.8333, 0.4684], ["C", 0.0, 0.3333, 0.4684], ["Si", 0.1667, 0.6667, 0.4277], ["Si", 0.3333, 0.0, 0.4277], ["Si", 0.1667, 0.1667, 0.4277], ["Si", 0.3333, 0.5, 0.4277], ["Si", 0.5, 0.8333, 0.4277], ["Si", 0.5, 0.3333, 0.4277], ["Si", 0.6667, 0.6667, 0.4277], ["Si", 0.8333, 0.0, 0.4277], ["Si", 0.6667, 0.1667, 0.4277], ["Si", 0.8333, 0.5, 0.4277], ["Si", 0.0, 0.8333, 0.4277], ["Si", 0.0, 0.3333, 0.4277], ["C", 1.0, 0.5, 0.4143], ["C", 0.1667, 0.8333, 0.4143], ["C", 0.0, 0.0, 0.4143], ["C", 0.1667, 0.3333, 0.4143], ["C", 0.3333, 0.6667, 0.4143], ["C", 0.3333, 0.1667, 0.4143], ["C", 0.5, 0.5, 0.4143], ["C", 0.6667, 0.8333, 0.4143], ["C", 0.5, 1.0, 0.4143], ["C", 0.6667, 0.3333, 0.4143], ["C", 0.8333, 0.6667, 0.4143], ["C", 0.8333, 0.1667, 0.4143], ["Si", 1.0, 0.5, 0.3735], ["Si", 0.1667, 0.8333, 0.3735], ["Si", 0.0, 0.0, 0.3735], ["Si", 0.1667, 0.3333, 0.3735], ["Si", 0.3333, 0.6667, 0.3735], ["Si", 0.3333, 0.1667, 0.3735], ["Si", 0.5, 0.5, 0.3735], ["Si", 0.6667, 0.8333, 0.3735], ["Si", 0.5, 1.0, 0.3735], ["Si", 0.6667, 0.3333, 0.3735], ["Si", 0.8333, 0.6667, 0.3735], ["Si", 0.8333, 0.1667, 0.3735], ["C", 0.1667, 0.6667, 0.3599], ["C", 0.3333, 0.0, 0.3599], ["C", 0.1667, 0.1667, 0.3599], ["C", 0.3333, 0.5, 0.3599], ["C", 0.5, 0.8333, 0.3599], ["C", 0.5, 0.3333, 0.3599], ["C", 0.6667, 0.6667, 0.3599], ["C", 0.8333, 0.0, 0.3599], ["C", 0.6667, 0.1667, 0.3599], ["C", 0.8333, 0.5, 0.3599], ["C", 0.0, 0.8333, 0.3599], ["C", 0.0, 0.3333, 0.3599], ["H", 0.1667, 0.6667, 0.3368], ["H", 0.3333, 0.0, 0.3368], ["H", 0.1667, 0.1667, 0.3368], ["H", 0.3333, 0.5, 0.3368], ["H", 0.5, 0.8333, 0.3368], ["H", 0.5, 0.3333, 0.3368], ["H", 0.6667, 0.6667, 0.3368], ["H", 0.8333, 0.0, 0.3368], ["H", 0.6667, 0.1667, 0.3368], ["H", 0.8333, 0.5, 0.3368], ["H", 0.0, 0.8333, 0.3368], ["H", 0.0, 0.3333, 0.3368], ["Si", 0.0004, 0.5044, 0.0], ["Si", 0.1705, 0.8356, 0.0001], ["Si", 0.999, 0.001, 0.9994], ["Si", 0.167, 0.3325, 0.0002], ["Si", 0.3323, 0.6652, 0.0009], ["Si", 0.3323, 0.1668, 0.9992], ["Si", 0.5048, 0.5028, 0.9987], ["Si", 0.6662, 0.831, 0.9997], ["Si", 0.5005, 0.0037, 0.0], ["Si", 0.6671, 0.334, 0.999], ["Si", 0.834, 0.6681, 0.9998], ["Si", 0.8311, 0.1676, 0.0005], ["C", 0.1676, 0.6678, 0.0139], ["C", 0.3351, 0.0026, 0.0136], ["C", 0.1655, 0.1665, 0.0134], ["C", 0.3348, 0.499, 0.013], ["C", 0.5002, 0.8345, 0.0128], ["C", 0.5006, 0.3346, 0.0123], ["C", 0.6673, 0.6674, 0.0137], ["C", 0.832, 0.0003, 0.013], ["C", 0.6668, 0.1682, 0.0137], ["C", 0.8327, 0.5007, 0.0132], ["C", 0.0018, 0.8354, 0.0128], ["C", 0.0001, 0.3344, 0.0129], ["Si", 0.1666, 0.6668, 0.0543], ["Si", 0.3337, 0.0006, 0.0541], ["Si", 0.1663, 0.1664, 0.0541], ["Si", 0.3337, 0.4994, 0.054], ["Si", 0.5001, 0.8337, 0.054], ["Si", 0.5002, 0.3337, 0.0536], ["Si", 0.6665, 0.6664, 0.0541], ["Si", 0.833, 0.9998, 0.054], ["Si", 0.6665, 0.1669, 0.0542], ["Si", 0.8329, 0.5, 0.0539], ["Si", 0.0004, 0.8339, 0.0538], ["Si", 0.9999, 0.3333, 0.054], ["C", 0.1667, 0.5, 0.0677], ["C", 0.3333, 0.8333, 0.0677], ["C", 0.1667, 1.0, 0.0677], ["C", 0.3333, 0.3333, 0.0677], ["C", 0.5, 0.6667, 0.0677], ["C", 0.5, 0.1667, 0.0677], ["C", 0.6667, 0.5, 0.0677], ["C", 0.8333, 0.8333, 0.0677], ["C", 0.6667, 1.0, 0.0677], ["C", 0.8333, 0.3333, 0.0677], ["C", 0.0, 0.6667, 0.0677], ["C", 0.0, 0.1667, 0.0677], ["Si", 0.1667, 0.5, 0.1085], ["Si", 0.3333, 0.8333, 0.1085], ["Si", 0.1667, 1.0, 0.1085], ["Si", 0.3333, 0.3333, 0.1085], ["Si", 0.5, 0.6667, 0.1085], ["Si", 0.5, 0.1667, 0.1085], ["Si", 0.6667, 0.5, 0.1085], ["Si", 0.8333, 0.8333, 0.1085], ["Si", 0.6667, 1.0, 0.1085], ["Si", 0.8333, 0.3333, 0.1085], ["Si", 0.0, 0.6667, 0.1085], ["Si", 0.0, 0.1667, 0.1085], ["C", 0.1667, 0.6667, 0.1221], ["C", 0.3333, 0.0, 0.1221], ["C", 0.1667, 0.1667, 0.1221], ["C", 0.3333, 0.5, 0.1221], ["C", 0.5, 0.8333, 0.1221], ["C", 0.5, 0.3333, 0.1221], ["C", 0.6667, 0.6667, 0.1221], ["C", 0.8333, 0.0, 0.1221], ["C", 0.6667, 0.1667, 0.1221], ["C", 0.8333, 0.5, 0.1221], ["C", 0.0, 0.8333, 0.1221], ["C", 0.0, 0.3333, 0.1221], ["Si", 0.1667, 0.6667, 0.1628], ["Si", 0.3333, 0.0, 0.1628], ["Si", 0.1667, 0.1667, 0.1628], ["Si", 0.3333, 0.5, 0.1628], ["Si", 0.5, 0.8333, 0.1628], ["Si", 0.5, 0.3333, 0.1628], ["Si", 0.6667, 0.6667, 0.1628], ["Si", 0.8333, 0.0, 0.1628], ["Si", 0.6667, 0.1667, 0.1628], ["Si", 0.8333, 0.5, 0.1628], ["Si", 0.0, 0.8333, 0.1628], ["Si", 0.0, 0.3333, 0.1628], ["C", 1.0, 0.5, 0.1762], ["C", 0.1667, 0.8333, 0.1762], ["C", 0.0, 0.0, 0.1762], ["C", 0.1667, 0.3333, 0.1762], ["C", 0.3333, 0.6667, 0.1762], ["C", 0.3333, 0.1667, 0.1762], ["C", 0.5, 0.5, 0.1762], ["C", 0.6667, 0.8333, 0.1762], ["C", 0.5, 1.0, 0.1762], ["C", 0.6667, 0.3333, 0.1762], ["C", 0.8333, 0.6667, 0.1762], ["C", 0.8333, 0.1667, 0.1762], ["Si", 1.0, 0.5, 0.217], ["Si", 0.1667, 0.8333, 0.217], ["Si", 0.0, 0.0, 0.217], ["Si", 0.1667, 0.3333, 0.217], ["Si", 0.3333, 0.6667, 0.217], ["Si", 0.3333, 0.1667, 0.217], ["Si", 0.5, 0.5, 0.217], ["Si", 0.6667, 0.8333, 0.217], ["Si", 0.5, 1.0, 0.217], ["Si", 0.6667, 0.3333, 0.217], ["Si", 0.8333, 0.6667, 0.217], ["Si", 0.8333, 0.1667, 0.217], ["C", 0.1667, 0.6667, 0.2306], ["C", 0.3333, 0.0, 0.2306], ["C", 0.1667, 0.1667, 0.2306], ["C", 0.3333, 0.5, 0.2306], ["C", 0.5, 0.8333, 0.2306], ["C", 0.5, 0.3333, 0.2306], ["C", 0.6667, 0.6667, 0.2306], ["C", 0.8333, 0.0, 0.2306], ["C", 0.6667, 0.1667, 0.2306], ["C", 0.8333, 0.5, 0.2306], ["C", 0.0, 0.8333, 0.2306], ["C", 0.0, 0.3333, 0.2306], ["H", 0.1667, 0.6667, 0.2537], ["H", 0.3333, 0.0, 0.2537], ["H", 0.1667, 0.1667, 0.2537], ["H", 0.3333, 0.5, 0.2537], ["H", 0.5, 0.8333, 0.2537], ["H", 0.5, 0.3333, 0.2537], ["H", 0.6667, 0.6667, 0.2537], ["H", 0.8333, 0.0, 0.2537], ["H", 0.6667, 0.1667, 0.2537], ["H", 0.8333, 0.5, 0.2537], ["H", 0.0, 0.8333, 0.2537], ["H", 0.0, 0.3333, 0.2537], ["Sc", 0.7701, 0.7958, 0.7593], ["O", 0.9846, 0.1409, 0.9124], ["O", 0.1647, 0.4722, 0.9151], ["O", 0.51, 0.4979, 0.6259], ["Sc", 0.9688, 0.1353, 0.768], ["Sc", 0.0499, 0.9526, 0.7033], ["O", 0.8358, 0.2959, 0.9115], ["O", 0.5079, 0.0111, 0.9643], ["Sc", 0.1784, 0.2763, 0.8352], ["O", 0.8915, 0.9913, 0.6809], ["O", 0.6485, 0.5135, 0.8984], ["O", 0.1068, 0.3339, 0.6818], ["O", 0.5998, 0.8092, 0.7372], ["O", 0.4711, 0.1602, 0.675], ["Hf", 0.8567, 0.5995, 0.876], ["O", 0.7456, 0.0757, 0.8631], ["O", 0.7224, 0.4523, 0.6743], ["O", 0.5564, 0.9599, 0.6821], ["O", 0.8098, 0.1857, 0.683], ["Sc", 0.8141, 0.9981, 0.9396], ["O", 0.6222, 0.9859, 0.9181], ["O", 0.1333, 0.4001, 0.8583], ["O", 0.3493, 0.6408, 0.7903], ["O", 0.9358, 0.7882, 0.8552], ["Sc", 0.6098, 0.8562, 0.8831], ["O", 0.4076, 0.7209, 0.8588], ["O", 0.1657, 0.1176, 0.6749], ["Hf", 0.906, 0.5834, 0.6589], ["O", 0.5025, 0.9844, 0.627], ["Hf", 0.2179, 0.6017, 0.8815], ["Sc", 0.4947, 0.7184, 0.8211], ["O", 0.8398, 0.1825, 0.7933], ["O", 0.2327, 0.904, 0.6966], ["O", 0.8603, 0.9302, 0.7942], ["O", 0.5754, 0.9104, 0.7993], ["O", 0.8297, 0.6713, 0.9651], ["Sc", 0.6515, 0.1508, 0.6537], ["O", 0.0076, 0.1051, 0.8521], ["O", 0.0031, 0.5067, 0.965], ["O", 0.6238, 0.3388, 0.7814], ["O", 0.83, 0.161, 0.6268], ["O", 0.6656, 0.3216, 0.9638], ["Sc", 0.9704, 0.9496, 0.8845], ["Sc", 0.9998, 0.1629, 0.6526], ["Hf", 0.7577, 0.5041, 0.7571], ["O", 0.1407, 0.9943, 0.9088], ["O", 0.9437, 0.7675, 0.6786], ["Hf", 0.2454, 0.2986, 0.7081], ["O", 0.3185, 0.163, 0.9645], ["O", 0.3385, 0.6496, 0.6809], ["O", 0.1714, 0.8469, 0.6275], ["O", 0.1527, 0.3345, 0.6262], ["O", 0.5955, 0.6086, 0.8018], ["O", 0.429, 0.4174, 0.6864], ["Sc", 0.8149, 0.82, 0.6518], ["O", 0.2538, 0.6733, 0.7423], ["Sc", 0.5594, 0.4196, 0.8155], ["Sc", 0.3993, 0.0772, 0.715], ["Sc", 0.4967, 0.7968, 0.6524], ["O", 0.992, 0.0114, 0.9637], ["Sc", 0.2313, 0.4748, 0.765], ["O", 0.0835, 0.3025, 0.7371], ["O", 0.911, 0.7147, 0.9115], ["O", 0.0059, 0.5091, 0.6278], ["O", 0.664, 0.8287, 0.625], ["O", 0.0254, 0.5766, 0.8727], ["O", 0.186, 0.8383, 0.9653], ["O", 0.2664, 0.7763, 0.9091], ["O", 0.3298, 0.6589, 0.6252], ["Sc", 0.1732, 0.1522, 0.9377], ["Sc", 0.9354, 0.2328, 0.8793], ["O", 0.3359, 0.6586, 0.9654], ["Sc", 0.7034, 0.6627, 0.9347], ["Hf", 0.7227, 0.9738, 0.7045], ["Sc", 0.2691, 0.021, 0.6534], ["O", 0.8026, 0.1212, 0.7378], ["O", 0.0389, 0.5426, 0.6861], ["Sc", 0.9421, 0.3289, 0.711], ["O", 0.8268, 0.1698, 0.964], ["O", 0.8635, 0.6787, 0.78], ["Sc", 0.3466, 0.5053, 0.9385], ["O", 0.7294, 0.5196, 0.8393], ["O", 0.7742, 0.8534, 0.9063], ["Sc", 0.6986, 0.1839, 0.7658], ["O", 0.641, 0.7648, 0.68], ["O", 0.5146, 0.5182, 0.9629], ["O", 0.9811, 0.9928, 0.6263], ["O", 0.4727, 0.6833, 0.9141], ["Sc", 0.2195, 0.7081, 0.7037], ["O", 0.1519, 0.2905, 0.7925], ["O", 0.6556, 0.3101, 0.6258], ["Sc", 0.1765, 0.5042, 0.6523], ["Sc", 0.4293, 0.8269, 0.9381], ["Sc", 0.9986, 0.3572, 0.9418], ["Sc", 0.5232, 0.3624, 0.6534], ["Sc", 0.1119, 0.8079, 0.927], ["O", 0.327, 0.3321, 0.9132], ["Sc", 0.5241, 0.6064, 0.7097], ["O", 0.6918, 0.8158, 0.8438], ["O", 0.3642, 0.4683, 0.7367], ["O", 0.8372, 0.3864, 0.7416], ["Sc", 0.771, 0.0188, 0.8234], ["O", 0.8346, 0.6667, 0.626], ["O", 0.2536, 0.1334, 0.7274], ["Hf", 0.4706, 0.3353, 0.8882], ["O", 0.3961, 0.3252, 0.8458], ["O", 0.9241, 0.9511, 0.7366], ["O", 0.166, 0.3317, 0.9638], ["O", 0.6843, 0.6036, 0.7331], ["Hf", 0.6426, 0.1829, 0.933], ["O", 0.3483, 0.1823, 0.6256], ["O", 0.5159, 0.1947, 0.9033], ["Sc", 0.8076, 0.7395, 0.8206], ["O", 0.6706, 0.8276, 0.9638], ["O", 0.4985, 0.0301, 0.7472], ["Sc", 0.4475, 0.8231, 0.7632]]}, "definitions": "The barrier for holes is the channel's valence edge less the insulator's, and that for electrons is the insulator's conduction edge less the channel's. By our own rule, the glass's valence edge passes over one filled level for every 20 anions, which in oxides usually puts it 0.2 to 0.7 eV under the highest, and with nitrogen can put it further. Its conduction edge passes over up to as many empty levels that are spread over fewer than ten atoms.", "run_times": ["r²SCAN and HSE06 on the channel's crystal (8 atoms): 8 s on 16 vCPUs (Intel Xeon).", "melt, quench and vibrations of the glass with PET-MAD, 6 runs (104 atoms): 899 to 1,171 s each on 4 vCPUs (Intel Xeon).", "r²SCAN relaxation of the glass in the DFT code, 6 runs (104 atoms): 169 to 584 s each on 16 vCPUs (AMD EPYC, Intel Xeon).", "levels of the glass in the DFT code, once with HSE06 and twice with dielectric-dependent PBE0, 6 runs (104 atoms): 291 to 599 s each on 16 vCPUs (AMD EPYC, Intel Xeon).", "melt and quench of the insulator on the channel with PET-MAD, 10 runs (284 atoms): 806 to 1,730 s each on 16 vCPUs (AMD EPYC, Intel Xeon).", "r²SCAN relaxation of the stack in the DFT code, 10 runs (380 atoms): 198 to 506 s each on 16 vCPUs (AMD EPYC, Intel Xeon)."]}